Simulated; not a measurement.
{"title": "On chlorinated monoclinic HfO₂(-111), with 9.2 Cl per nm², one Hf atom takes 1 dmpe", "sort": "ligand addition", "process": "A model of a step in thermal atomic layer etching. Materials and reagents are varied systematically, so this pair needn't be a known or workable etch.", "surface": "chlorinated monoclinic HfO₂(-111), with 9.2 Cl per nm². The reacting atom is one of the top Hf atoms, chosen for its bonds to Cl. As prepared it has 4 O and 3 Cl as neighbours, of which no Cl is terminal. But the starting surface here is a rebuilt form that a search found, 0.76 eV below the prepared one in r²SCAN+rVV10, in which the Hf atom has already come out onto the surface, 3.2 Å from its site, and has 5 Cl and 1 O as neighbours. Some O and Cl have also changed sites.", "notation": "Each energy is that of its equation's right side less the left, so it's negative where energy is released. What isn't in square brackets is a gas. dmpe is 1,2-bis(dimethylphosphino)ethane.", "series": [{"series": "On chlorides, heavier halides and chlorinated surfaces, a metal atom takes 1 dmpe", "what_changes": "the surface", "here": "chlorinated monoclinic HfO₂(-111), with 9.2 Cl per nm²"}, {"series": "On chlorinated monoclinic HfO₂(-111), with 9.2 Cl per nm², one Hf atom takes 1 of a neutral base", "what_changes": "the ligand", "here": "dmpe"}], "method": {"slab": "The slab was cut from the bulk crystal, with 3 trilayers, of which the lowest is held. Some of the top layer's O were each exchanged for two Cl, at places that were sought with the learned potential PET-MAD and ranked in r²SCAN+rVV10. Its back has the same ending, which is held too. For this record DFT relaxed all but the 42 held atoms of the slab's 120 (Hf₃₆O₆₀Cl₂₄), in a periodic cell of 11.87 by 12.09 Å at 114° (1.31 nm²) that is 30 Å high.", "dft": "Plane-wave PAW DFT in our DFT code, with a cutoff of 570 eV (around which the plane waves fade out), the Γ point alone, Gaussian smearing of 0.02 eV and a dipole correction. Each gas is one molecule in a box, at the same cutoff. Structures were converged on r²SCAN+rVV10's own forces, to 0.03 eV/Å unless a doubt says otherwise, by our optimiser, in which a learned potential only chooses the next point. Each energy is then a single point with a search for lower electronic states, magnetic ones included. The values in HSE06-D3(BJ), rev-vdW-DF2, RPBE and ωB97M-V are such single points on r²SCAN+rVV10's structures, and not those methods' own minima or saddles. RPBE has no dispersion term, so can put a state that dispersion binds, as it does a large adsorbed molecule, far too high.", "search": "Each changed surface was searched with the potential PET-MAD-S 1.6, learned from r²SCAN without spin, with D3(BJ) added, in 288 to 672 relaxations from random starts, short hot dynamics, ligands placed anew and hops of anions. Only forms in which every ligand is whole and bonded to the reacting atom, and no other metal atom has moved by over 1.6 Å, were counted. Those counts include a deeper search, from new starts and with more moves of anions, for the starting surface, the surface with 1 dmpe on its Hf atom and the surface without its Hf atom and 4 Cl. The prepared surface stays the start unless DFT puts another form over 0.1 eV lower. The vacancy was also searched without the limit on moves, which gained 0.1 eV at most. More starts were then made from these states' forms and their relatives' (with other ligands, or more or fewer, on this slab or a like one), and most were first relaxed and ranked with a second learned potential. Such a start led DFT to the given form of [the starting surface] and [the surface with 1 dmpe on its Hf atom]. This record's counts and times leave out that ranking, and the starts that weren't kept. Molecules' shapes and spins were searched with the learned potential OrbMol-v2. DFT relaxed the lowest one or few of each, and its own lowest is given. A lower form may exist."}, "known_errors": ["This sort of step hasn't been checked against measurements on surfaces.", "A search with twice the effort and another seed led DFT to a form of one of the changed surfaces over 0.1 eV lower in 11 of 46 repeated cases (by up to 1.33 eV). Those repeats were made without any deeper search. On halides, slabs with 1.5 to 2.1 times the atoms changed 12 cases' energies by 0.076 eV on average (2.1% of their mean size), and by at most 0.22. VASP, on the same structures and where it found the same total moments, changed 26 cases' energies by 0.035 eV on average (1.3% of their mean size), and by at most 0.18. A finer k-mesh changed 24 cases' energies by 0.007 eV on average (0.2% of their mean size), and by at most 0.08.", "With two or more ligands on the atom, one search alone can miss a far lower form. ", "Molecules and crystals passed our check of the changes between like cases, against measured or tabulated enthalpies, which include the vibrations that these energies lack. r²SCAN+rVV10's mean errors, with their shares of the enthalpies' mean size, were 0.17 eV (5%) for 19 sublimations of halides, 0.10 eV (9%) for 13 gaseous dimers and adducts, 0.31 eV (33%) for 9 gas reactions that each exchange two to four F for Cl (half of it from InF₃ alone) and 0.33 eV (35%) for 4 reactions that form gaseous acetylacetonates. In the first two groups its values mostly lie above the enthalpies. On r²SCAN+rVV10's structures the four shares were 4, 8, 50 and 52% in HSE06-D3(BJ); 11, 10, 39 and 46% in rev-vdW-DF2; 43, 42, 41 and 53% in RPBE; 4, 5, 35 and 24% in ωB97M-V.", "Energies are electronic ones, extrapolated to no smearing, with no zero-point, thermal or entropy terms and no spin–orbit coupling. They hold for this slab and coverage, and the slab's size wasn't varied for this case.", "These are differences between minima. No barrier was calculated, nor any decomposition of the ligands, and each gas is the one written molecule, though some would condense or form larger ones."], "doubts": ["Its Cl are crowded, as close as about 3 Å, so taking one off also releases strain."], "values": [{"quantity": "energy to take up the last ligand", "definition": "[the starting surface] + dmpe → [the surface with 1 dmpe on its Hf atom]", "eV": {"r²SCAN+rVV10": -1.57, "HSE06-D3(BJ)": -1.77, "rev-vdW-DF2": -1.3, "ωB97M-V": -1.77}}, {"quantity": "energy for the atom to leave with its ligands", "definition": "[the surface with 1 dmpe on its Hf atom] → [the surface without its Hf atom and 4 Cl] + HfCl₄(dmpe)", "eV": {"r²SCAN+rVV10": 1.84, "HSE06-D3(BJ)": 2.19, "rev-vdW-DF2": 1.38, "ωB97M-V": 2.29}}, {"quantity": "energy for the atom to leave as its plain halide", "definition": "[the starting surface] → [the surface without its Hf atom and 4 Cl] + HfCl₄", "eV": {"r²SCAN+rVV10": 2.27, "HSE06-D3(BJ)": 2.53, "rev-vdW-DF2": 1.85, "RPBE": 0.02, "ωB97M-V": 2.51}, "agreement": "The 4 methods with dispersion agree on the sign, and span 0.68 eV, or 30% of r²SCAN+rVV10's value."}, {"quantity": "energy of the whole removal from this site", "definition": "[the starting surface] + dmpe → [the surface without its Hf atom and 4 Cl] + HfCl₄(dmpe)", "eV": {"r²SCAN+rVV10": 0.27, "HSE06-D3(BJ)": 0.43, "rev-vdW-DF2": 0.08, "ωB97M-V": 0.52}}], "notes": ["With 1 dmpe, 1 of the surface's own Cl has gone to a new site, and that state's energy includes this, on which the methods can differ much.", "Around the vacancy, 1 of the surface's own O has changed site. That state's energy includes this, on which the methods can differ much."], "states": {"about": "All of these are r²SCAN+rVV10's, unless a key names another method. An atom's number is its place in the cell, and a bonded neighbour is any atom within about 1.3 times the sum of the covalent radii. A slab's gap and edges are those of the whole thin slab at its k-points, surface states and underside included, so they aren't the material's own. Where a molecule has no bound empty level, its LUMO is a state of its box. The dipole is the whole cell's, and is positive where its positive end is on top. Numbers differ from state to state. Positions are those of the reacting atom, its ligands and their bonded neighbours, or of the atoms around a vacancy, with the vacuum along +z.", "each": [{"state": "the starting surface", "formula": "Hf₃₆O₆₀Cl₂₄", "other_starts_relaxed_by_dft_lie_higher_by_eV": [0.72, 0.72, 0.75, 0.76], "bonded_neighbours_Å": {"Hf107": "O104 2.06, Cl109 2.29, Cl110 2.34, Cl120 2.50, Cl114 2.52, Cl116 2.86"}, "bonds_that_tie_it_to_the_surface_Å": {"Hf107": [2.06, 2.5, 2.52, 2.86]}, "bader_charges_e": {"Hf107": 2.5}, "gap_eV": {"r²SCAN+rVV10": 3.55, "HSE06-D3(BJ)": 4.51}, "band_edges_from_the_vacuum_eV": {"r²SCAN+rVV10": {"highest_filled": -7.9, "lowest_empty": -4.36}, "HSE06-D3(BJ)": {"highest_filled": -8.5, "lowest_empty": -4.0}}, "dipole_e_Å": -0.1, "positions_Å": "O104 6.71 9.08 15.71; Hf107 6.29 8.54 17.65; Cl109 7.94 8.76 19.23; Cl110 4.61 7.65 19.00; Cl114 7.03 6.25 16.92; Cl116 3.93 8.69 16.04; Cl120 5.54 10.93 17.63"}, {"state": "the surface with 1 dmpe on its Hf atom", "formula": "Hf₃₆P₂C₆H₁₆O₆₀Cl₂₄", "other_starts_relaxed_by_dft_lie_higher_by_eV": [0.11, 0.25, 0.6, 2.61, 2.66, 2.66, 2.7], "bonded_neighbours_Å": {"Hf107": "O104 2.04, Cl111 2.43, Cl119 2.55, Cl114 2.69, Cl120 2.74, Cl115 2.87, P121 2.80, P126 2.87"}, "bonds_that_tie_it_to_the_surface_Å": {"Hf107": [2.04, 2.55, 2.69, 2.74, 2.87]}, "ligands'_bonds_to_metal_atoms_Å": ["dmpe: P121–Hf107 2.80, P126–Hf107 2.87"], "rise_from_its_starting_place_Å": 0.16, "bader_charges_e": {"Hf107": 2.44, "P121": 1.62, "P126": 1.65, "sum over the ligands": 0.33}, "gap_eV": {"r²SCAN+rVV10": 3.38, "HSE06-D3(BJ)": 4.25}, "band_edges_from_the_vacuum_eV": {"r²SCAN+rVV10": {"highest_filled": -5.71, "lowest_empty": -2.33}, "HSE06-D3(BJ)": {"highest_filled": -6.2, "lowest_empty": -1.94}}, "dipole_e_Å": 1.37, "positions_Å": "O104 6.94 8.99 15.83; Hf107 7.33 8.71 17.81; Cl111 7.88 10.04 19.77; Cl114 6.82 6.23 16.88; Cl115 9.11 10.75 16.86; Cl119 9.65 7.70 17.51; Cl120 5.80 10.96 17.51; P121 5.08 8.24 19.40; C122 3.99 6.83 19.05; C123 3.92 9.60 19.70; C124 5.65 7.84 21.11; C125 6.56 6.61 21.09; P126 7.95 6.84 19.90; C127 9.32 7.39 20.96; C128 8.43 5.13 19.52; H129 4.57 5.94 18.83; H130 3.34 6.64 19.92; H131 3.36 7.05 18.19; H132 3.19 9.29 20.45; H133 4.46 10.48 20.05; H134 3.41 9.86 18.78; H135 6.18 8.71 21.49; H136 4.76 7.67 21.73; H137 6.95 6.39 22.09; H138 6.00 5.73 20.77; H139 10.19 7.62 20.34; H140 9.59 6.58 21.66; H141 9.04 8.28 21.52; H142 8.72 4.61 20.44; H143 9.27 5.14 18.83; H144 7.61 4.60 19.05"}, {"state": "dmpe", "formula": "P₂C₆H₁₆", "bader_charges_e": {"P6": 1.57}}, {"state": "the surface without its Hf atom and 4 Cl", "formula": "Hf₃₅O₆₀Cl₂₀", "other_starts_relaxed_by_dft_lie_higher_by_eV": [0.0, 0.34, 0.34, 0.5], "bonded_neighbours_Å": {"Cl115": "Hf94 2.48, Hf101 2.60", "O104": "Hf88 1.93, Hf101 1.98", "Hf101": "O104 1.98, O98 1.98, O77 2.00, O93 2.15, O87 2.29, Cl115 2.60", "Hf94": "O99 2.06, O85 2.11, O82 2.12, O93 2.16, O73 2.22, Cl115 2.48, Cl111 2.68", "Cl108": "Hf59 2.53, Hf89 2.55", "Cl109": "Hf95 2.54, Hf100 2.62", "Hf89": "O105 2.04, O80 2.05, O85 2.20, O83 2.25, O71 2.34, Cl114 2.38, Cl108 2.55", "Hf88": "O104 1.93, O84 2.08, O92 2.14, O79 2.20, O72 2.24, O87 2.26, Cl113 2.69"}, "gap_eV": {"r²SCAN+rVV10": 3.48, "HSE06-D3(BJ)": 4.45}, "dipole_e_Å": 0.34, "positions_Å": "Hf88 2.24 9.04 14.48; Hf89 7.80 5.41 14.71; Hf94 8.46 9.37 14.71; Hf101 5.12 10.62 14.81; O104 3.85 9.27 15.52; Cl108 5.81 6.82 13.96; Cl109 3.71 5.14 16.27; Cl115 6.57 9.03 16.29"}, {"state": "HfCl₄(dmpe)", "formula": "HfP₂C₆H₁₆Cl₄", "bonded_neighbours_Å": {"Hf1": "Cl2 2.37, Cl3 2.37, Cl4 2.42, Cl5 2.42, P11 2.75, P6 2.75"}, "bader_charges_e": {"Hf1": 2.37, "Cl2": -0.66, "Cl3": -0.66, "Cl4": -0.68, "Cl5": -0.68, "P6": 1.64, "P11": 1.64}, "homo_lumo_gap_eV": {"r²SCAN+rVV10": 4.36, "HSE06-D3(BJ)": 5.16}, "positions_Å": "Hf1 8.88 8.70 10.88; Cl2 7.45 9.18 12.70; Cl3 9.58 6.44 10.79; Cl4 7.14 8.50 9.21; Cl5 10.89 9.58 11.89; P6 10.44 9.10 8.66; C7 9.86 8.40 7.09; C8 12.16 8.53 8.76; C9 10.59 10.90 8.32; C10 9.24 11.60 8.46; P11 8.54 11.33 10.14; C12 9.36 12.59 11.17; C13 6.84 11.93 10.02; H14 8.87 8.80 6.85; H15 9.75 7.32 7.21; H16 10.56 8.61 6.28; H17 12.63 8.96 9.64; H18 12.73 8.80 7.87; H19 12.16 7.44 8.87; H20 11.31 11.30 9.04; H21 11.02 11.06 7.32; H22 9.31 12.67 8.25; H23 8.51 11.18 7.76; H24 10.44 12.40 11.19; H25 9.16 13.59 10.79; H26 9.00 12.50 12.19; H27 6.38 11.89 11.01; H28 6.27 11.27 9.37; H29 6.80 12.95 9.65"}, {"state": "HfCl₄", "formula": "HfCl₄", "bonded_neighbours_Å": {"Hf1": "Cl5 2.30, Cl4 2.30, Cl2 2.30, Cl3 2.30"}, "bader_charges_e": {"Hf1": 2.39, "Cl5": -0.6}}]}, "run_times": ["r²SCAN+rVV10 relaxation in our DFT code, with the learned potential PET-MAD choosing the steps, 25 runs (115 to 144 atoms): 49 to 341 s each on 16 vCPUs (AMD EPYC, AMD EPYC 9755, Intel Xeon).", "r²SCAN+rVV10 single point in our DFT code, with a search for lower electronic states, 25 runs (115 to 144 atoms): 109 to 362 s each on 16 vCPUs (AMD EPYC, AMD EPYC 9755, Intel Xeon, Intel Xeon 6975P-C).", "search for low forms with the learned potential PET-MAD and D3(BJ), 4 runs (115 to 144 atoms): 2,435 to 4,950 s each on 16 vCPUs (AMD EPYC, Intel Xeon).", "search for low forms with the learned potential PET-MAD and D3(BJ), 3 runs (115 to 120 atoms): 1,703 to 2,134 s each on 32 vCPUs (AMD EPYC, Intel Xeon).", "rev-vdW-DF2 single point in our DFT code, with a search for lower electronic states, 4 runs (115 to 144 atoms): 59 to 230 s each on 16 vCPUs (AMD EPYC, AMD EPYC 9755).", "RPBE single point in our DFT code, with a search for lower electronic states, 4 runs (115 to 144 atoms): 42 to 155 s each on 16 vCPUs (AMD EPYC, AMD EPYC 9755).", "HSE06-D3(BJ) single point in our DFT code, with a search for lower electronic states, 2 runs (120 to 144 atoms): 22 to 27 s each on one H100.", "ωB97M-V single point in our DFT code, with a search for lower electronic states, 2 runs (120 to 144 atoms): 75 to 77 s each on one H100.", "search for a molecule's low forms with the learned potential OrbMol-v2, 3 runs (5 to 29 atoms): 9 to 51 s each on 8 vCPUs (Intel Xeon).", "r²SCAN+rVV10 relaxation of a molecule in our DFT code, with the learned potential OrbMol-v2 choosing the steps, 3 runs (5 to 29 atoms): 17 to 88 s each on 16 vCPUs (AMD EPYC, Intel Xeon).", "r²SCAN+rVV10 single point of a molecule in our DFT code, with a search for lower electronic states, 2 runs (24 to 29 atoms): 89 to 134 s each on 16 vCPUs (AMD EPYC, Intel Xeon).", "rev-vdW-DF2 single point of a molecule in our DFT code, with a search for lower electronic states, 2 runs (24 to 29 atoms): 66 to 99 s each on 16 vCPUs (Intel Xeon).", "RPBE single point of a molecule in our DFT code, with a search for lower electronic states, 2 runs (24 to 29 atoms): 31 to 49 s each on 16 vCPUs (Intel Xeon, Intel Xeon 6975P-C).", "HSE06-D3(BJ) single point of a molecule in our DFT code, with a search for lower electronic states, 3 runs (5 to 29 atoms): 12 to 14 s each on one H100.", "ωB97M-V single point of a molecule in our DFT code, with a search for lower electronic states, 2 runs (24 to 29 atoms): 19 to 86 s each on one H100.", "HSE06-D3(BJ) single point in our DFT code, with a search for lower electronic states (115 atoms): 23 s on one H200.", "ωB97M-V single point in our DFT code, with a search for lower electronic states (115 atoms): 60 s on one H200.", "r²SCAN+rVV10 single point of a molecule in our DFT code, with a search for lower electronic states (5 atoms): 41 s on 8 vCPUs (AMD EPYC).", "rev-vdW-DF2 single point of a molecule in our DFT code, with a search for lower electronic states (5 atoms): 23 s on 8 vCPUs (AMD EPYC).", "RPBE single point of a molecule in our DFT code, with a search for lower electronic states (5 atoms): 12 s on 8 vCPUs (AMD EPYC).", "ωB97M-V single point of a molecule in our DFT code, with a search for lower electronic states (5 atoms): 16 s on one H200.", "HSE06-D3(BJ) single point in our DFT code, with a search for lower electronic states (115 atoms): 547 s on 16 vCPUs (AMD EPYC).", "ωB97M-V single point in our DFT code, with a search for lower electronic states (115 atoms): 2,744 s on 16 vCPUs (AMD EPYC)."]}